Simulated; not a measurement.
{"guest": "Ti", "face": "PtSi(011)", "about": "Ti in place of Pt, from the face inwards. That bears on whether it gathers at the face of a growing film of PtSi, or is buried in it. The face was cut from the crystal with a = 5.66, b = 3.63, c = 5.97 Å, with Si outermost.", "method": "Plane-wave PAW DFT in VASP 6.6.1, with its usual datasets at 450 eV. rev-vdW-DF2 made the structures, from the proposals of the learned potential PET-MAD. RPBE, BEEF-vdW and r²SCAN+rVV10 are single points on those, with all lengths scaled to each one's own lattice. The face is an ideal one, in a small cell with no other defect, and energies are electronic unless they say otherwise. The slab is Pt32Si32, 11.3 Å thick with its lowest 20 atoms held, in a cell of 0.79 nm² by 24.9 Å. Its k-mesh is 3×3 for structures and 4×4 shifted for energies, which are extrapolated from a Gaussian smearing of 0.2 eV, and have a dipole correction. The slab's runs have no spin, and each state was tested for a magnet from one start in rev-vdW-DF2. As the clean slab relaxed, an atom moved by 0.34 Å from the ideal cut. Against rev-vdW-DF2's, lengths are +0.7% in RPBE, +0.5% in BEEF-vdW, -0.5% in r²SCAN+rVV10. The guest is counted from solid Ti, and the atom that it replaces from solid Pt, which needn't be in equilibrium with this compound.", "search": "One Pt atom was replaced in each of 2 of its planes. At each site, PET-MAD relaxed 32 starts up to 1.5 Å off the site, and DFT the lowest one or two that stayed within 2.4 Å of it and left the other atoms on theirs. Any structure in which whole planes of the film had slid was set aside, even if lower, since these values are for the unfaulted film. The guest may be lower between the atoms, on top of the face, or where a neighbour has filled the site, none of which is sought here, and nor is any barrier.", "known_errors": ["Our check against measurements, mostly quoted ones, had only lone atoms in pure metals, with no halogen and only two on a lattice site. It added the interstitials' zero-point energies. For the deepest H's energy against the enthalpy of solution in the bulk, in 14 cases (H), rev-vdW-DF2 was off by a mean 0.11 eV (24% of their mean size), and by 21% in the changes between them, which met our mark. The first figure is 42% in RPBE, 52% in BEEF-vdW and 23% in r²SCAN+rVV10. For the face's state against the deepest, beside the enthalpy of segregation, in 15 cases (C, S, Si and H), rev-vdW-DF2 was off by a mean 0.29 eV (23% of their mean size), and by 56% in the changes between them, which missed our mark. The first figure is 25% in RPBE, 25% in BEEF-vdW and 30% in r²SCAN+rVV10. Those on a lattice site were off by 0.70 eV (50%) and 0.75 eV (79%), against measurements that we had marked beforehand as weak.", "In random samples, the differences between a case's states and tops moved by a mean 0.01 eV (1% of their mean size) and at most 0.10 eV, in 174 cases, with two more k-points each way in rev-vdW-DF2. Lone atoms' formation energies then moved by a mean 0.01 eV (1% of their mean size) and at most 0.14 eV, in 171 cases. The Bader charges' grid wasn't tested.", "Our DFT code, a second code with its own datasets, differed on the energies between states and tops by a mean 0.02 eV (1% of their mean size) and at most 0.14 eV, in 122 cases, and in r²SCAN+rVV10 by a mean 0.02 eV (1% of their mean size) and at most 0.15 eV, in 122 cases. It didn't repeat the formation energies.", "On lattice sites, a larger slab moved those differences in rev-vdW-DF2 by a mean 0.11 eV (13% of their mean size) and at most 0.53 eV, in 18 cases, and the formation energies by a mean 0.09 eV (5% of their mean size) and at most 0.59 eV, in 20 cases.", "Between the atoms, a larger slab moved those differences in rev-vdW-DF2 by a mean 0.08 eV (4% of their mean size) and at most 0.37 eV, in 9 cases, and the formation energies by a mean 0.05 eV (4% of their mean size) and at most 0.20 eV, in 9 cases.", "With three times the starts, on the same potential, 1 of 119 states and 1 of 15 tops were new or over 0.05 eV lower."], "sites": [{"site_under_the_outermost_atoms_Å": 1.0, "the_guest_lies": "in the site", "formation_energy_eV": {"rev-vdW-DF2": 0.55, "RPBE": 0.7, "BEEF-vdW": 0.6, "r²SCAN+rVV10": 0.58, "range": "0.15 eV, 25% of their mean size", "signs": "agree"}, "energy_over_that_at_4.0_Å_eV": {"rev-vdW-DF2": 0.31, "RPBE": 0.34, "BEEF-vdW": 0.34, "r²SCAN+rVV10": 0.26, "range": "0.08 eV, 26% of their mean size", "signs": "agree"}, "in_rev-vdW-DF2": {"move_off_the_site_Å": 0.44, "height_over_the_clean_face's_outermost_atoms_Å": -0.54, "nearest_neighbours_Å": {"Si": [2.48, 2.56, 2.56, 2.59, 2.68], "Pt": [2.81, 2.89, 2.94]}, "bader_charge_e": 1.22, "largest_move_of_a_film_atom_Å": 0.21, "it_and_its_neighbours_Å": "Ti 0.00 0.00 -0.54; Si 1.01 -2.22 -0.07; Si -2.43 -0.60 -0.04; Si 2.09 -0.70 -1.83; Si -0.34 -1.12 -2.85; Si -0.03 2.26 -1.99; Pt 2.17 1.67 -1.19; Pt -2.27 1.65 -1.23; Pt -1.31 -2.58 -1.09"}}, {"site_under_the_outermost_atoms_Å": 4.0, "the_guest_lies": "in the site", "formation_energy_eV": {"rev-vdW-DF2": 0.25, "RPBE": 0.36, "BEEF-vdW": 0.26, "r²SCAN+rVV10": 0.32, "range": "0.11 eV, 37% of their mean size", "signs": "agree"}, "in_rev-vdW-DF2": {"move_off_the_site_Å": 0.3, "height_over_the_clean_face's_outermost_atoms_Å": -3.74, "nearest_neighbours_Å": {"Si": [2.49, 2.5, 2.54, 2.58, 2.63, 2.68], "Pt": [2.77, 2.87, 2.89, 3.0]}, "bader_charge_e": 1.2, "largest_move_of_a_film_atom_Å": 0.18, "it_and_its_neighbours_Å": "Ti 0.00 0.00 -3.74; Si 0.08 2.40 -3.09; Si 2.39 -0.47 -3.17; Si 1.08 -1.90 -5.03; Si 1.03 0.59 -6.03; Si -2.20 -0.45 -5.12; Si -0.83 -1.64 -1.80; Pt -1.21 -2.46 -4.16; Pt -0.76 0.73 -1.07; Pt -2.17 1.86 -4.18; Pt 2.30 1.89 -4.15"}}], "run_times": ["rev-vdW-DF2 single points on a crystal at several volumes in VASP, 3 runs (1 to 8 atoms): 353 to 790 s each on 16 vCPUs (AMD EPYC, Intel Xeon).", "RPBE single points on a crystal at several volumes in VASP, 3 runs (1 to 8 atoms): 21 to 208 s each on 16 vCPUs (AMD EPYC).", "BEEF-vdW single points on a crystal at several volumes in VASP, 3 runs (1 to 8 atoms): 467 to 862 s each on 16 vCPUs (AMD EPYC).", "r²SCAN+rVV10 single points on a crystal at several volumes in VASP, 3 runs (1 to 8 atoms): 132 to 845 s each on 16 vCPUs (AMD EPYC).", "a search with the learned potential PET-MAD, 3 runs (64 atoms): 52 to 73 s each on 16 vCPUs (AMD EPYC).", "rev-vdW-DF2 relaxation of a slab in VASP, with the learned potential PET-MAD choosing the steps, 4 runs (64 atoms): 508 to 955 s each on 16 vCPUs (AMD EPYC).", "rev-vdW-DF2 single point on a slab in VASP, with Bader's charges by critic2, 3 runs (64 atoms): 338 to 683 s each on 16 vCPUs (AMD EPYC).", "RPBE, BEEF-vdW and r²SCAN+rVV10 single points on a slab in VASP, 3 runs (64 atoms): 1,931 to 4,908 s each on 16 vCPUs (AMD EPYC, Intel Xeon).", "rev-vdW-DF2 test for spin in VASP, 3 runs (64 atoms): 1,245 to 1,874 s each on 16 vCPUs (AMD EPYC)."]}